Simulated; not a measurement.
{"formula": "Rb2TiSi3O9", "space_group": "P6_3/m", "property": "lattice thermal conductivity", "of": {"temperature_K": 300}, "method": {"name": "the phonons' Boltzmann equation with three-phonon, four-phonon and isotope scattering, and wave-like tunnelling between branches, on forces from r²SCAN", "program": "The DFT code, phono3py 4.13 and FourPhonon 1.3, with our own scripts for the force constants", "known_error": "In our test of r²SCAN near 300 K on 44 crystals that are bonded in three dimensions, it lay typically 13% above single crystals' measured values and 50% above polycrystals', and one in ten was off by a factor of 2."}, "notes": ["The conductivity is a mean over directions, for the perfect lattice as it is at 0 K, whether or not that survives to this temperature.", "The force constants were fitted to the forces in 48 randomly displaced supercells, with Born charges found by perturbation theory with r²SCAN.", "The strongest bonds set the cubic forces' share, which says little of a loosely held atom.", "The carriers' medians are weighted by the heat that each mode carries, and that of the free path needn't be the product of the other two. These medians follow whichever modes still carry the heat, so more scattering can raise them.", "Branches are counted from the lowest at each wavevector.", "The phonons' mesh has 245 wavevectors, and a listed mode's share of the heat is that of all its equivalent wavevectors together. The modes nearest Γ also stand for the longer waves that the mesh misses, so their shares, and those of the lowest frequencies, depend on the mesh.", "Tunnelling between branches is in the conductivity, and is left out of the shares of the heat and of the medians.", "An element's sites are numbered in the order in which the structure lists them.", "Wavevectors q are in the reciprocal axes of the conventional cell.", "The remaining notes are on the crystal's structure and ground state.", "In a wide-gap oxide of Ti, V, Nb, Ta, Mo or W, the gap in r²SCAN is typically 0 to 15% below the measured edge of absorption, by our tests."], "values": {"conductivity_W_per_m_K": 2.6, "conductivity_by_axis_W_per_m_K": {"a": 2.3, "b": 2.3, "c": 3.2}, "isotopically_pure_conductivity_W_per_m_K": 2.6, "conductivity_in_100_nm_grains_W_per_m_K": 2.2, "conductivity_by_axis_within_one_100_nm_grain_W_per_m_K": {"a": 1.9, "b": 1.9, "c": 2.8}, "frequency_below_which_heat_is_carried_in_100_nm_grains_cm-1": {"50%": 107, "90%": 417}, "percent_of_heat_by_the_lowest_three_branches_in_100_nm_grains": 42, "lattice_thermal_diffusivity_mm2_per_s": 1.3, "isochoric_heat_capacity_MJ_per_m3_K": 2.06, "heat_carriers": {"median_free_path_nm": 5.4, "median_speed_km_per_s": 2.7, "median_lifetime_ps": 3.3, "percent_of_heat_capacity_that_carries_half_the_heat": 1.3}, "frequency_below_which_heat_is_carried_cm-1": {"50%": 63, "90%": 373}, "percent_of_heat_by_frequency_cm-1": {"0 to 50": 37, "50 to 100": 21, "100 to 150": 11, "150 to 200": 5, "200 to 250": 4, "250 to 300": 4, "300 to 350": 7, "350 to 400": 3, "400 to 450": 3, "450 to 500": 3, "over 500": 3}, "percent_of_heat_by_branch": {"1": 13, "2": 27, "3": 13, "4": 1, "5": 1, "6": 0, "7 to 90": 45}, "modes_that_carry_the_most_heat": [{"branch": 2, "at": "q = (1/7, 0, 1/5)", "equivalent_wavevectors": 12, "frequency_cm-1": 40, "speed_km_per_s": 3.4, "lifetime_ps": 23, "percent_of_heat": 10.0}, {"branch": 2, "at": "q = (1/7, 0, 0)", "equivalent_wavevectors": 6, "frequency_cm-1": 31, "speed_km_per_s": 3.5, "lifetime_ps": 23, "percent_of_heat": 6.6}, {"branch": 3, "at": "q = (1/7, 0, 0)", "equivalent_wavevectors": 6, "frequency_cm-1": 49, "speed_km_per_s": 5.7, "lifetime_ps": 7.7, "percent_of_heat": 5.6}, {"branch": 1, "at": "q = (1/7, 0, 1/5)", "equivalent_wavevectors": 12, "frequency_cm-1": 38, "speed_km_per_s": 3.1, "lifetime_ps": 11, "percent_of_heat": 4.0}, {"branch": 3, "at": "q = (0, 0, 1/5)", "equivalent_wavevectors": 2, "frequency_cm-1": 47, "speed_km_per_s": 6.1, "lifetime_ps": 15, "percent_of_heat": 3.8}, {"branch": 1, "at": "q = (1/7, 0, 0)", "equivalent_wavevectors": 6, "frequency_cm-1": 29, "speed_km_per_s": 3.5, "lifetime_ps": 9.5, "percent_of_heat": 2.6}, {"branch": 3, "at": "q = (1/7, 0, 1/5)", "equivalent_wavevectors": 12, "frequency_cm-1": 63, "speed_km_per_s": 4.6, "lifetime_ps": 3.2, "percent_of_heat": 2.5}, {"branch": 2, "at": "q = (1/7, 1/7, 1/5)", "equivalent_wavevectors": 12, "frequency_cm-1": 55, "speed_km_per_s": 2.7, "lifetime_ps": 10, "percent_of_heat": 2.2}], "heat_capacity_weighted_anharmonic_linewidth_percent_of_frequency": 2.3, "cubic_forces_at_classical_thermal_displacements_percent_of_harmonic": 14, "four_phonon_percent_of_heat_carrying_phonons_scattering": 15, "tunnelling_percent_of_conductivity": 22}, "structure": {"cell": {"a": 6.905, "c": 9.99}, "sites": [["Rb", "4f", "1/3", "2/3", 0.0586], ["Ti", "2b", 0, 0, 0], ["Si", "6h", 0.3783, 0.1371, 0.25], ["O", "6h", 0.4962, 0.4117, 0.25], ["O", "12i", 0.0344, 0.788, 0.613]], "relaxed_in": "r²SCAN", "starting_structure": "a measured one from the Crystallography Open Database"}, "ground_state": {"method": "r²SCAN", "program": "dft", "energy_above_hull_meV_per_atom": 0, "magnetic_order": "none"}, "notes_on_the_results": {"notes": ["The conductivity would be 16% higher without four-phonon scattering, and unchanged in the relaxation-time approximation.", "Our own correction for the longest sound waves, which phono3py's mesh samples poorly, gives 11% of the conductivity.", "The grains' walls are taken to scatter every phonon. The conductivity in grains includes 0.57 W/(m K) of tunnelling, which was calculated again with the walls' scattering added to the modes' widths. The values by axis within one grain include tunnelling.", "Tunnelling isn't calculated again for the mean values without four-phonon scattering and with one isotope of each element, but is held at 0.56 W/(m K).", "By the fitted force constants, the lowest optical mode at Γ is 71 cm⁻¹, moving the atoms mostly perpendicular to c, with 97% of its kinetic energy on Rb; and the lowest mode of the waves that double the cell, at M, is 53 cm⁻¹, with 67% of its kinetic energy on O (37% on O2 and 30% on O1), 16% on Ti and 12% on Rb. A mode can be low because its atoms are heavy, so these shares needn't show which atom is held most loosely.", "A separate calculation of its harmonic spectrum, by frozen waves, found no imaginary mode at its own wavevectors."]}, "run_times": {"this_property": ["Drawing of randomly displaced supercells: 3 s on 4 vCPUs (AMD EPYC).", "r²SCAN single point, 42 runs: from 10 s (120 atoms, 2 k-points) to 36 s (150 atoms, 6 k-points) on 16 vCPUs (AMD EPYC), summing to 12 min.", "r²SCAN single point, 10 runs: from 16 s (90 atoms, 1 k-point) to 25 s (90 atoms, 2 k-points) on 4 vCPUs (AMD EPYC), summing to 3.5 min.", "r²SCAN DFPT permittivity and Born charges with their ground state (30 atoms, 48 k-points, further k-points of its own for the field's response): 20 s on 16 vCPUs (AMD EPYC).", "phono3py and FourPhonon, phonon Boltzmann transport with three-phonon scattering and randomly sampled four-phonon processes, after a fit of force constants to given forces (30 atoms, 245 three-phonon q-points): 6.5 min on 16 vCPUs (AMD EPYC).", "Together these used 5.3 vCPU-hours."]}}